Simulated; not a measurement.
{"formula": "Na5Pr4Ge4O16F", "space_group": "I-4", "property": "Bader charges", "method": {"name": "r²SCAN, with Bader's analysis of the density", "program": "our DFT code", "known_error": "In our tests on ten compounds of lanthanides with 4f in the core, our DFT code's charge on the lanthanide was 0.03 to 0.08 e higher than VASP's, and no other element's differed by more."}, "notes": ["A Bader charge is not an oxidation state: in a salt it's usually smaller, and in an alloy it also counts how the atoms share the space.", "Our own script averages the atoms' charges, and gives any maximum of the density on a bond between two like atoms of a non-metal or metalloid to those atoms.", "The remaining notes are on the crystal's structure and ground state.", "Pr is calculated as trivalent, with its 4f electrons held in the core, so their moment and levels are left out. Its PAW file is pslibrary's, regenerated with an added f projector that was set by agreement with VASP.", "Pr's filled 4f level can really lie above the anions' bands, and narrow the gap greatly.", "The gap in r²SCAN is usually too narrow, unless a real 4f level lies inside it."], "structure": {"cell": {"a": 12.128, "c": 5.711}, "sites": [["Na", "2a", 0, 0, 0], ["Na", "8g", 0.0868, 0.3953, 0.4741], ["Pr", "8g", 0.116, 0.8177, 0.4743], ["Ge", "8g", 0.1018, 0.248, 0.9895], ["O", "8g", 0.0351, 0.2195, 0.7236], ["O", "8g", 0.0458, 0.1723, 0.2205], ["O", "8g", 0.1061, 0.3902, 0.0445], ["O", "8g", 0.2039, 0.7618, 0.0748], ["F", "2b", 0, 0, 0.5]], "relaxed_in": "r²SCAN", "starting_structure": "a calculated one from the Materials Project"}, "values": {"mean_charges_e": {"Na": 0.89, "Pr": 2.27, "Ge": 2.39, "O": -1.39, "F": -0.85}, "mean_basin_volumes_Å3": {"Na": 9.2, "Pr": 16.5, "Ge": 7.9, "O": 16.4, "F": 12.9}}, "ground_state": {"method": "r²SCAN", "program": "our DFT code", "energy_above_hull_meV_per_atom": 3, "magnetic_order_without_4f_moments": "none"}, "run_times": {"this_property": ["Our DFT code, r²SCAN single point with Bader charges (30 atoms, 81 k-points): 27 s on 16 vCPUs (AMD EPYC)."]}}